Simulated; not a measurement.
{"formula": "SrRuO3", "space_group": "P6_3/mmc", "property": "magnetocrystalline anisotropy and orbital moments", "method": {"name": "r²SCAN with spin–orbit coupling, by second variation with a local stand-in for r²SCAN's exchange–correlation kernel in the spins' response", "program": "dft", "known_error": "On 20 ferromagnetic metals in our tests, given their measured structures and orders, it had the measured easy direction for 15 and the anisotropy constant within a factor of two for 10, but another order can reverse its sign."}, "notes": ["These values belong to the calculated collinear order, which may well not be the real one, and another order would have others.", "The finest k-mesh has 1,568 points, with 142 empty bands and a smearing of 0.1 eV.", "An element's sites are numbered as they come in the structure.", "The remaining notes are on the crystal's structure and ground state.", "Without a U, r²SCAN can turn an insulating oxide or halide with moments into a metal.", "r²SCAN can give a metal moments that are too large, or that the real one lacks, and can choose the wrong order."], "caution": "The crystal's structure or ground state is in some doubt; see the notes after the results.", "values": {"anisotropy_constant_MJ_per_m3": null}, "structure": {"cell": {"a": 5.584, "c": 9.354}, "sites": [["Sr", "2a", 0, 0, 0], ["Sr", "2c", "1/3", "2/3", 0.25], ["Ru", "4f", "1/3", "2/3", 0.6188], ["O", "6g", 0.5, 0, 0], ["O", "6h", 0.8295, 0.659, 0.25]], "relaxed_in": "r²SCAN", "starting_structure": "a calculated one from the Open Quantum Materials Database"}, "ground_state": {"method": "r²SCAN", "program": "dft", "energy_above_hull_meV_per_atom": 44, "magnetic_order": "antiferromagnetic"}, "notes_on_the_results": {"notes": ["None of the figures below is given as a value, since it is an oxide or a halide that comes out as a metal, which is often false and then spoils the anisotropy.", "Spin–orbit coupling is added to the collinear state by second variation. In r²SCAN the spin moments within atomic spheres are Ru ±0.79, O1 ±0.16 μB.", "The spins come out lying in the plane at right angles to c. Along c they cost 0.388 meV per magnetic atom more, so K = −0.98 MJ/m³, to within about 0.10 from the k-points and their smearing.", "Orbital moments within atomic spheres, in second variation, with the spins along c and then along a, and positive where parallel to the atom's spin: Ru 0.035 and 0.005; O1 0.006 and 0.003 μB.", "In the calculated order, spins are opposed in all of the Ru–Ru pairs at 2.45 Å. The real crystal's pattern can be another.", "The remaining notes are on the crystal's structure and ground state.", "The crystal lies 44 meV per atom above another structure of this formula, one from the Materials Project in space group Pnma.", "The ground state leaves out spin–orbit coupling, which is strong on Ru, and can change or remove the moments, and with them the order and any gap."]}, "run_times": {"this_property": ["r²SCAN single point with force-theorem magnetic anisotropy, 2 runs (20 atoms, 196 k-points, spin-polarised): 60 s and 2.2 min (1,568-point k-mesh for the non-self-consistent bands) on 16 vCPUs (AMD EPYC).", "pymatgen, Ewald sums of magnetic dipoles: 1 s on 4 vCPUs (Intel Xeon).", "Together these used 51 vCPU-minutes."]}}